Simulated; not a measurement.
{"formula": "YAl2N3", "space_group": "Cmc2_1", "property": "band gap under pressure", "method": {"name": "r²SCAN, from cells of slightly less and more volume with the shape and atoms relaxed, at 0 K", "program": "dft", "known_error": "In our tests of r²SCAN on nine mostly stiff crystals without moments, the gap's dE/d ln V was on average 1.0 eV from the measured one and its dE/dP 7 meV per GPa, though a soft crystal's error per GPa can be many times that."}, "notes": ["The remaining notes are on the crystal's structure and ground state.", "The gap in r²SCAN is typically 20 to 30% too narrow, by our tests."], "caution": "Some of these results are doubtful; see the notes after them.", "values": {"gap_slope_with_pressure_meV_per_GPa": -2.3, "gap_slope_with_log_volume_eV": 0.41, "least_direct_gap_slope_with_log_volume_eV": -0.44, "hydrostatic_bulk_modulus_GPa": 176}, "structure": {"cell": {"a": 10.126, "b": 5.737, "c": 5.126}, "sites": [["Y", "4a", 0, 0.1934, 0], ["Al", "8b", 0.1756, 0.3348, 0.4737], ["N", "4a", 0, 0.2114, 0.5281], ["N", "8b", 0.1942, 0.3622, 0.1092]], "relaxed_in": "r²SCAN", "starting_structure": "a calculated one from the Materials Project"}, "ground_state": {"method": "r²SCAN", "program": "dft", "energy_above_hull_meV_per_atom": 99, "band_gap_eV": 2.64, "magnetic_order": "none"}, "notes_on_the_results": {"notes": ["With 2% less and more volume (steps of 0.02 in ln V), and the shape and atoms relaxed, the pressure changes by +3.66 and −3.39 GPa, which is a bulk modulus of 176 GPa. Each 1% of volume changes a by 0.33%, b by 0.32% and c by 0.35%.", "The r²SCAN gap changes by −9 meV when squeezed and by +8 meV when stretched, so dE/d ln V is 0.41 eV and dE/dP is −2.3 meV per GPa.", "The least direct gap changes by +8 meV when squeezed and by −9 meV when stretched, so its dE/d ln V is −0.44 eV and its dE/dP is 2.5 meV per GPa.", "A slope of under 1 eV in the volume is within the method's error, so even its sign is unsure."]}, "run_times": {"this_property": ["r²SCAN relaxation in a fixed cell, 6 runs (12 atoms, 256 k-points): from 5 s (1 step) to 14 s (4 steps) on 16 vCPUs (AMD EPYC), summing to 66 s.", "r²SCAN single point with band energies, 3 runs (12 atoms, 72 k-points, bands at 50 k-points): 11 to 12 s each on 4 vCPUs (AMD EPYC), summing to 35 s.", "Together these used 20 vCPU-minutes."]}}